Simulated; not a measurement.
{"formula": "Ca2CdSnBr8", "space_group": "P2/m", "property": "electric field gradients and quadrupole couplings", "method": {"name": "r²SCAN+rVV10", "program": "dft", "known_error": "In our tests on 74 crystals, 83 quadrupole couplings of various elements lay typically 10% from the measured ones, and within 25% four times in five, though small ones can be far off."}, "notes": ["The gradients are for atoms at rest. Vzz is the tensor's principal value of largest size. A coupling is the size of eQVzz/h, for the isotope's tabulated quadrupole moment Q (Stone, IAEA, INDC(NDS)-0833, 2021). A site's number counts its element's sites in the structure's order.", "Spin–orbit coupling is left out, which can move the gradients at and beside Sn. In our tests it moved some heavy elements' by next to nothing, and Bi's in Bi₂Se₃ by over half.", "The remaining notes are on the crystal's structure and ground state.", "The gap of a halide in r²SCAN+rVV10 is typically 25 to 35% too narrow, by our tests."], "caution": "Some of these results are doubtful; see the notes after them.", "values": {"sites": {"Ca": {"Vzz_1e21_V_per_m2": -0.62, "asymmetry": 0.75, "isotope": "43Ca", "quadrupole_coupling_size_MHz": 0.616, "highest_NQR_line_MHz": 0.124}, "Cd": {"Vzz_1e21_V_per_m2": 2.45, "asymmetry": 0.35}, "Sn": {"Vzz_1e21_V_per_m2": -2.2, "asymmetry": 0.47}, "Br1": {"Vzz_1e21_V_per_m2": 16.0, "asymmetry": 0.85, "Vzz_axis": "towards a neighbouring Cd", "isotope": "79Br", "quadrupole_coupling_size_MHz": 120, "highest_NQR_line_MHz": 66.7}, "Br2": {"Vzz_1e21_V_per_m2": 12.4, "asymmetry": 0.96, "Vzz_axis": "towards a neighbouring Sn", "isotope": "79Br", "quadrupole_coupling_size_MHz": 92.4, "highest_NQR_line_MHz": 52.8}, "Br3": {"Vzz_1e21_V_per_m2": -18.8, "asymmetry": 0.33, "Vzz_axis": "at 86° to its shortest bond (to Cd)", "isotope": "79Br", "quadrupole_coupling_size_MHz": 141, "highest_NQR_line_MHz": 71.5}}}, "structure": {"cell": {"a": 6.476, "b": 8.583, "c": 6.865, "beta": 90.07}, "sites": [["Ca", "2i", 0, 0.2436, 0], ["Cd", "1g", 0.5, 0, 0.5], ["Sn", "1h", 0.5, 0.5, 0.5], ["Br", "2m", 0.2523, 0, 0.8386], ["Br", "2n", 0.2412, 0.5, 0.854], ["Br", "4o", 0.2557, 0.2342, 0.3474]], "relaxed_in": "r²SCAN+rVV10", "starting_structure": "a calculated one from the Alexandria database"}, "ground_state": {"method": "r²SCAN+rVV10", "program": "dft", "energy_above_hull_meV_per_atom": 37, "magnetic_order": "none"}, "notes_on_the_results": {"notes": ["By Löwdin's projections, Br1's p orbital along the axis of Vzz holds 1.79 electrons, and the two across it 1.88 each on average; Br2's p orbital along the axis of Vzz holds 1.73 electrons, and the two across it 1.87 each on average; Br3's p orbital along the axis of Vzz holds 1.94 electrons, and the two across it 1.78 each on average. These counts move charge from anions to cations, so they compare only between sites with like neighbours, and to about 0.03 electron. In our tests an imbalance of under 0.2 electron followed the gradient poorly.", "Where the asymmetry is near 1, Vzz's sign and axis say little."]}, "run_times": {"this_property": ["r²SCAN+rVV10 single point with electric field gradients (12 atoms, 96 k-points): 11 s on 16 vCPUs (Intel Xeon).", "r²SCAN+rVV10 single point (12 atoms, 96 k-points): 14 s on 16 vCPUs (Intel Xeon).", "Together these used 6.7 vCPU-minutes."]}}